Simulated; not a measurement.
{"what": "Modifying a surface, as before an etch: added HF, on GaN(10-10), with one F on each top Ga and one H on each top N", "coverage": "1 HF molecule in the cell, which is 1.0 per nm², or 1/6 for each (1×1) cell of the unreconstructed face", "series": "The coverage changes, through 1, 2, 4, 6 and 8 in the cell.", "method": "Plane-wave PAW DFT in our DFT code, with a smooth cutoff centred on 570 eV, a Γ-centred 2×2 mesh, a dipole correction, and Gaussian smearing of 0.02 eV, extrapolated to zero. Slabs and gases were relaxed in r²SCAN+rVV10. RPBE, rev-vdW-DF2 and HSE06 are single points on the r²SCAN+rVV10 structures and lattice, and of those only rev-vdW-DF2 has dispersion. The cell keeps the untreated lattice, so a modified layer can be strained. Energies have no zero-point, thermal or spin–orbit terms, and none is a barrier. Each slab's energy had a search for lower electronic states, spin-polarised ones included (a lighter one in HSE06). Each gas is the lowest of a few shapes, in each functional's own lowest spin, which needn't be the measured ground state.", "starting_surface": "Ga₄₈F₁₂H₁₂N₄₈, over 98.6 Å². The slab was cut from the bulk crystal, with 4 bilayers and the same ending on its back. That and the lowest 2 bilayers are held. The best arrangements from annealing with the learned potential PET-MAD-S were at most 0.01 eV lower in DFT.", "search": "Basin hopping with short anneals, on the learned potentials PET-MAD-XS and PET-MAD-S (1.6), which have no spin, tried 5,079 structures, with the added atoms on the surface, in its bonds and beneath it. The lowest structures on like materials and at a neighbouring coverage (after a further search) were also tried here, first on a learned potential. The surface's own atoms could move, but none was added or lost. A structure didn't count if a molecule had come off (but for a hydride that hydrogen bonds hold), if two like added atoms had bonded, if one lay among the held atoms, or if it stood over 6 Å above the starting top. DFT calculated 9 of them and relaxed 5, with PET-MAD-S choosing the optimiser's steps. The lowest in this cell needn't be the real surface's form, nor one that it can reach.", "known_errors": "This surface's values haven't been checked against measurements. On elemental metals, r²SCAN+rVV10 overbound 14 measured adatoms by a mean 12% of their bonds (0.41 eV), and RPBE erred by 5%. Against nine measured enthalpies of reactions among main-group gases, the bare electronic energies were off by a mean 2% (0.16 eV) in r²SCAN+rVV10, 8% in RPBE, 5% in rev-vdW-DF2 and 2% in HSE06. Against four of tungsten's fluorides, which also lack spin–orbit coupling, r²SCAN+rVV10 overbound by a mean 7% (0.9 eV). Removal energies haven't been checked against measurements, and aren't etch rates. They can jump by several eV between coverages, with how well the hole heals. Of about 1,600 whose remaining atoms another calculation also reached, a fifth were over 10% lower with the rest in its lowest known form. RPBE's removal energies can be far below the others'. In one test each on Si, TiN and HfO₂, relaxing the slabs in RPBE at its own volume raised them by 1, 5 and 19% (up to 0.65 eV), which closed under a fifth of that difference. A second search, twice as hard and from another seed, ended over 0.05 eV a cell above or below the first in 3 of 78 plain overlayers, and in 33 of 76 rebuilt layers. Those 33 differed by a median 3% of the mean reaction energy (0.04 eV), and four by over 10%. On the same structures and one k-point, VASP differed from our DFT code by a mean 0.7% in both 173 reaction energies (0.01 eV) and 100 removal energies (0.03 eV).", "lowest_structure_in_r²SCAN+rVV10": "The added atoms lie on the surface, and break none of its back bonds. Still whole: 1 of the 1 HF.", "reaction_energies_eV (negative is downhill)": [{"reaction": "HF(g) → HF(surface, split or whole)", "mean_from_the_starting_surface": {"r²SCAN+rVV10": -0.62, "RPBE": -0.18, "rev-vdW-DF2": -0.5, "HSE06": -0.41}, "methods_on_its_sign": "they agree"}], "taking_off_an_atom": {"about": "The energy to take one atom of the surface into the gas, alone or with ligands from within 5 Å. PET-MAD-S ranked up to 12 unlike atoms that have enough within that reach, mostly with only their own and the nearest others, and DFT relaxed what the easiest of those left behind. That had no further search, so each value is an upper bound on its reaction's energy in this cell. A lone atom was taken from a modified site. Bonds and moves are net changes, since a like atom can drop into the hole. Only these products were tried.", "from_this_surface": [{"leaves_as": "GaF₃(g)", "its_unpaired_electrons_in_r²SCAN+rVV10": 0, "energy_eV": {"r²SCAN+rVV10": 4.41, "RPBE": 2.75, "rev-vdW-DF2": 3.87, "HSE06": 3.72}, "methods_on_the_sign": "they agree", "bonds_cut": {"Ga–N": 3, "F–H": 1, "Ga–F": 1}, "net_bonds_gained_by_the_rest": {"N–H": 1}, "its_ligands": "It had 1 of its 3 ligands, and took 2 from other atoms.", "atoms_tried": 11, "largest_move_of_the_rest_Å": 4.12}, {"leaves_as": "NH₃(g)", "its_unpaired_electrons_in_r²SCAN+rVV10": 0, "energy_eV": {"r²SCAN+rVV10": 2.77, "RPBE": 1.95, "rev-vdW-DF2": 2.59, "HSE06": 2.58}, "methods_on_the_sign": "they agree", "bonds_cut": {"Ga–N": 3, "N–H": 1, "F–H": 1}, "net_bonds_gained_by_the_rest": {"Ga–F": 3}, "its_ligands": "It had 1 of its 3 ligands, and took 2 from other atoms.", "atoms_tried": 12, "largest_move_of_the_rest_Å": 3.02}]}, "the_modified_layer": {"about": "All in r²SCAN+rVV10, as means over each group. For the surface's own atoms, two numbers are the values before and after the modification. Bonds are judged by distance. A back bond joins two of the starting surface's atoms, other than H and terminal groups, and counts as broken once it's 25% longer or another atom has gone into it. ICOHP (more negative for a stronger covalent bond, and not a bond energy) and the bond order ICOBI come from our DFT code's own, still provisional projection, and compare only between bonds of the same elements. Bader's charges are left out where their basins are in doubt. Löwdin's depend on the projection, and show only trends.", "added_atoms": [{"atoms": "1 F, bonded to 1 H", "height_over_those_Å": 0.04, "Bader_charge_e": -0.77, "Löwdin_charge_e": -0.45, "F–H": {"length_Å": 0.946, "ICOHP_eV": -9.23, "ICOBI": 0.65}}, {"atoms": "1 H, bonded to 1 F", "height_over_those_Å": -0.04, "Bader_charge_e": 0.76, "Löwdin_charge_e": 0.49, "H–F": {"length_Å": 0.946, "ICOHP_eV": -9.23, "ICOBI": 0.65}}], "lowest_and_highest_added_atom_over_the_starting_top_Å": [0.74, 0.78], "mean_distance_to_the_nearest_like_added_atom_Å": {"F": 10.35, "H": 10.35}, "broken_back_bonds_in_the_cell": 0, "held_by_hydrogen_bonds_alone": {"HF": 1}}, "levels_eV": {"about": "The edges are the highest filled and lowest empty levels on the mesh, from the vacuum over the top face. The whole slab's are often states of its untreated back, so the upper half's take only levels with a third or more of their weight above about the starting slab's middle, and can jump by 1 eV or more as a level crosses that share. They are a thin slab's, which may be surface states, and aren't the bulk's ionisation energy or electron affinity.", "edges": {"r²SCAN+rVV10": {"before": {"whole_slab": [-8.07, -5.13], "upper_half": [-8.07, -5.13]}, "after": {"whole_slab": [-8.13, -5.2], "upper_half": [-8.13, -5.2]}}, "HSE06": {"before": {"whole_slab": [-8.68, -4.83], "upper_half": [-8.68, -4.83]}, "after": {"whole_slab": [-8.75, -4.9], "upper_half": [-8.75, -4.9]}}}, "rise_of_the_vacuum_level_over_the_held_atoms'_potential": {"r²SCAN+rVV10": 0.07, "RPBE": 0.07, "rev-vdW-DF2": 0.06, "HSE06": 0.07}}, "other_structures": {"others_that_r²SCAN+rVV10_relaxed_to_within_0.01_to_0.2_eV_a_cell": 1, "some_with_other_sites_or_bonds (which needn't be the next lowest)": [{"r²SCAN+rVV10_energy_above_this_one_eV_a_cell": 0.75, "added_atoms": "1 F bonded to 1 Ga; 1 H bonded to 1 N. Broken bonds of the surface's own: 1."}]}, "structure": {"about": "Relaxed in r²SCAN+rVV10, in Cartesian Å, and without its 84 deepest atoms.", "cell": [[10.845, 0.0, 0.0], [-4.937, 9.095, 0.0], [0.0, 0.0, 32.0]], "added": ["F 0.23 0.04 15.11", "H 0.03 0.96 15.07"], "others": ["F 0.36 2.46 14.41", "F 8.55 0.92 14.36", "F 3.29 3.82 14.33", "F 0.87 8.39 14.33", "F 6.12 5.33 14.32", "F -1.91 6.87 14.31", "H 4.71 8.07 13.70", "H 1.54 0.38 13.69", "H 1.85 6.56 13.69", "H 4.33 2.02 13.69", "H 7.12 3.53 13.68", "H -0.94 5.05 13.67", "Ga 2.96 4.53 12.75", "Ga 5.76 6.04 12.74", "Ga 0.50 9.07 12.74", "N 4.83 7.74 12.74", "N 2.04 6.23 12.74", "N 4.51 1.68 12.74", "Ga 8.22 1.50 12.73", "Ga 0.16 3.02 12.72", "Ga -2.29 7.55 12.72", "N 7.30 3.21 12.72", "N -0.76 4.72 12.72", "N 1.73 0.16 12.71", "Ga 3.11 7.60 11.87", "Ga 2.79 1.53 11.86", "Ga 0.00 0.00 11.86", "Ga 5.57 3.05 11.85", "Ga 0.32 6.08 11.85", "Ga 8.36 4.57 11.84", "N 1.85 3.22 11.83", "N -0.92 1.70 11.82", "N 4.65 4.74 11.82", "N 7.13 0.20 11.82", "N 7.44 6.26 11.81", "N -0.60 7.78 11.80"]}, "run_times": ["r²SCAN+rVV10 relaxation of the starting surface in our DFT code, with other functionals' single points (120 atoms): 1,355 s on 16 vCPUs (Intel Xeon).", "r²SCAN+rVV10 relaxations of a gas in our DFT code, with other functionals' single points, 3 runs (2 to 4 atoms): 56 to 1,851 s each on 8 vCPUs (AMD EPYC, Intel Xeon).", "relaxations with the treatment undone, on the learned potential PET-MAD-S (1.6): 26 s on 16 vCPUs (AMD EPYC 9755).", "HSE06 single points in our DFT code, from r²SCAN+rVV10's states, 2 runs (120 to 122 atoms): 38 to 125 s each on one H100.", "basin hopping on the learned potentials PET-MAD-XS and PET-MAD-S (1.6), 4 runs (122 atoms): 1,212 to 1,688 s each on 16 vCPUs (AMD EPYC, Intel Xeon).", "r²SCAN+rVV10 relaxations of a coverage's candidates in our DFT code, with other functionals' single points, 2 runs (122 atoms): 741 to 1,847 s each on 16 vCPUs (Intel Xeon, Intel Xeon 6975P-C).", "relaxations with a learned potential, and not DFT, 3 runs (122 atoms): 1 to 2 s each on one shared H100.", "r²SCAN+rVV10 relaxations of the surfaces that products leave behind, in our DFT code, with other functionals' single points (118 atoms): 1,092 s on 16 vCPUs (Intel Xeon 6975P-C)."]}